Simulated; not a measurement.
{"formula": "GePN3", "space_group": "P2_1", "property": "electric field gradients and quadrupole couplings", "method": {"name": "r²SCAN", "program": "dft", "known_error": "In our tests on 74 crystals, 83 quadrupole couplings of various elements lay typically 10% from the measured ones, and within 25% four times in five, though small ones can be far off."}, "notes": ["The gradients are for atoms at rest. Vzz is the tensor's principal value of largest size. A coupling is the size of eQVzz/h, for the isotope's tabulated quadrupole moment Q (Stone, IAEA, INDC(NDS)-0833, 2021). A site's number counts its element's sites in the structure's order.", "The remaining notes are on the crystal's structure and ground state.", "The gap in r²SCAN is typically 20 to 30% too narrow, by our tests."], "values": {"sites": {"Ge": {"Vzz_1e21_V_per_m2": -12.5, "asymmetry": 0.44, "isotope": "73Ge", "quadrupole_coupling_size_MHz": 59.4, "highest_NQR_line_MHz": 9.75}, "P": {"Vzz_1e21_V_per_m2": -5.18, "asymmetry": 0.36}, "N1": {"Vzz_1e21_V_per_m2": -7.53, "asymmetry": 0.08, "Vzz_axis": "at 84° to its shortest bond (to P)", "isotope": "14N", "quadrupole_coupling_size_MHz": 3.72, "highest_NQR_line_MHz": 2.87}, "N2": {"Vzz_1e21_V_per_m2": 5.92, "asymmetry": 0.3, "Vzz_axis": "at 27° to its shortest bond (to P)", "isotope": "14N", "quadrupole_coupling_size_MHz": 2.92, "highest_NQR_line_MHz": 2.41}, "N3": {"Vzz_1e21_V_per_m2": -8.68, "asymmetry": 0.21, "Vzz_axis": "at 87° to its shortest bond (to P)", "isotope": "14N", "quadrupole_coupling_size_MHz": 4.29, "highest_NQR_line_MHz": 3.44}}}, "structure": {"cell": {"a": 5.356, "b": 4.762, "c": 5.384, "beta": 119.51}, "sites": [["Ge", "2a", 0.1813, 0, 0.1927], ["P", "2a", 0.4927, 0.511, 0.1578], ["N", "2a", 0.1746, 0.633, 0.0823], ["N", "2a", 0.2664, 0.0923, 0.5392], ["N", "2a", 0.4295, 0.1683, 0.0763]], "relaxed_in": "r²SCAN", "starting_structure": "a calculated one, made by putting other elements into a structure from the Materials Project or the Crystallography Open Database and relaxing it with the learned potential PET-OMat"}, "ground_state": {"method": "r²SCAN", "program": "dft", "energy_above_hull_meV_per_atom": 24, "magnetic_order": "none"}, "notes_on_the_results": {"notes": ["By Löwdin's projections, N1's p orbital along the axis of Vzz holds 1.73 electrons, and the two across it 1.38 each on average; N2's p orbital along the axis of Vzz holds 1.29 electrons, and the two across it 1.60 each on average; N3's p orbital along the axis of Vzz holds 1.75 electrons, and the two across it 1.37 each on average. These counts move charge from anions to cations, so they compare only between sites with like neighbours, and to about 0.03 electron. In our tests such counts followed large changes of a gradient, but not always those of about 10%."]}, "run_times": {"this_property": ["r²SCAN single point with electric field gradients (10 atoms, 300 k-points): 17 s on 4 vCPUs (AMD EPYC).", "r²SCAN single point (10 atoms, 300 k-points): 23 s on 4 vCPUs (AMD EPYC).", "Together these used 2.7 vCPU-minutes."]}}